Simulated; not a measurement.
{"formula": "Ba3Zn2Al4", "space_group": "C2/m", "property": "plasma frequency and Fermi velocity", "method": {"name": "r²SCAN", "program": "The DFT code and BoltzTraP2 26.3.1", "known_error": "In our tests on 28 metals, its plasma frequencies missed the measured ones by 13% in the median and were mostly too high, most of all in the magnets Fe and FeSn, at 1.7 and 2.6 times the measured."}, "notes": ["BoltzTraP2 interpolated the bands from 1528 irreducible k-points. The sums over the Fermi surface are at 300 K, without spin–orbit coupling. The plasma frequency is Drude's, unscreened. All electrons are taken to have one mean free path λ, which isn't calculated. Correlations that make electrons heavier are left out."], "structure": {"cell": {"a": 12.565, "b": 4.437, "c": 10.136, "beta": 111.97}, "sites": [["Ba", "2a", 0, 0, 0], ["Ba", "4i", 0.4178, 0, 0.3143], ["Zn", "4i", 0.2996, 0, 0.7056], ["Al", "4i", 0.1783, 0, 0.4379], ["Al", "4i", 0.2641, 0, 0.9409]], "relaxed_in": "r²SCAN", "starting_structure": "a calculated one from the Alexandria database"}, "values": {"plasma_frequency_eV": 2.3, "rms_fermi_velocity_1e5_m_per_s": 3.55, "resistivity_times_mean_free_path_1e-16_ohm_m2": 35.7, "lowest_plasma_frequency_eV": 1.8, "highest_plasma_frequency_eV": 2.68, "resistivity_times_mean_free_path_along_best_axis_1e-16_ohm_m2": 25.7, "resistivity_times_mean_free_path_along_worst_axis_1e-16_ohm_m2": 58.8}, "ground_state": {"method": "r²SCAN", "program": "dft", "energy_above_hull_meV_per_atom": 40, "magnetic_order": "none"}, "notes_on_the_results": {"notes": ["The plasma frequency is 2.68 eV along b, 2.35 at 11° from c and 1.80 at 11° from the normal to the bc plane, with a root mean square of 2.30. On their own k-mesh, these sums have 0.47 states per eV and atom at the Fermi level.", "The resistivity times λ is 25.7 × 10⁻¹⁶ Ω m² along b, 35.5 at 4° from c and 58.8 at 4° from the normal to the bc plane, with a harmonic mean of 35.7."]}, "run_times": {"this_property": ["r²SCAN single point with band energies, 7 runs (9 atoms, 189 k-points): from 8 s (bands at 82 k-points) to 32 s (bands at 1,528 k-points) on 16 vCPUs (AMD EPYC), summing to 1.8 min.", "BoltzTraP2, band interpolation and Boltzmann transport, 4 runs (9 atoms): from 4 s (5 bands, 82 irreducible k-points) to 14 s (6 bands, 1,528 irreducible k-points) on 4 vCPUs (AMD EPYC), summing to 26 s.", "Together these used 30 vCPU-minutes."]}}